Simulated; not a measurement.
{"formula": "BiInSe3", "space_group": "R3m", "property": "point defect", "of": {"defect": "Se vacancy", "site": ["Se", "3a", 0, 0, 0.8232]}, "method": {"name": "DD-RSH-CAM supercell at one k-point, with the atoms held where r²SCAN+rVV10 left them after a search in PBEsol, and corrected for its size", "program": "VASP 6.6.1, with our DFT code for the band gap and the permittivities, our DFT code for the step to the valence-band top, and pydefect 0.10.1 for the correction", "known_error": "Seven anion vacancies' levels were 0.2 eV from measured ones on average. Any check of this hybrid's levels against measurement, here or in the notes, used r²SCAN's step from the supercell's highest filled level to the valence-band top. None was repeated with the hybrid's own step, which is used here. That step is calculated in our DFT code, and is taken to be the same in VASP."}, "notes": ["Only the nearest neighbours are listed, so longer bonds may be left out.", "The remaining notes are on the crystal's structure and ground state.", "The ground state's two gaps alone don't show whether spin–orbit coupling has inverted the bands.", "Without spin–orbit coupling, the gap in r²SCAN+rVV10 of a compound of Pb, Bi or Po can be far wider than the real one, as it is in PbTe and Bi₂Te₃.", "With spin–orbit coupling a gap in r²SCAN+rVV10 is usually too narrow, unless the bands are inverted, so it needn't be nearer the real one than the gap without."], "caution": "Some of these results are doubtful; see the notes after them.", "values": {"host_band_gap_eV": 1.24, "stable_charges": [2, 0], "further_charges_may_be_stable": true, "transition_levels": [{"charges": "+2/0", "above_valence_band_eV": 0.97, "below_conduction_band_eV": 0.27}]}, "structure": {"cell": {"a": 4.046, "c": 28.743}, "sites": [["Bi", "3a", 0, 0, 0], ["In", "3a", 0, 0, 0.2021], ["Se", "3a", 0, 0, 0.3886], ["Se", "3a", 0, 0, 0.5968], ["Se", "3a", 0, 0, 0.8232]], "relaxed_in": "r²SCAN+rVV10", "starting_structure": "a calculated one from the Materials Project"}, "ground_state": {"method": "r²SCAN+rVV10", "program": "our DFT code", "energy_above_hull_meV_per_atom": 4, "magnetic_order": "none"}, "notes_on_the_results": {"notes": ["Charges from +2 to 0 were calculated, in a supercell of 50 atoms whose images lie 10.7 Å apart. There, at one mean-value k-point, away from Γ, VASP relaxed ten defect structures with PBEsol, and then, with r²SCAN+rVV10, the best at each charge that the defect held. A relaxation stops, often at its first step in the second functional, once it is predicted to gain under 4 meV more in the first or 8 meV in the second, and that gain is counted. One that runs out of steps may have up to 50 meV left. The size correction (after Kumagai and Oba) uses a static permittivity of 13 to 53 by axis. Of three sites it is on the one that is lowest at a charge of +2, by 0.10 and 0.35 eV in PBEsol. Its other charges were started only there, and on another site its levels may differ.", "VASP then ran DD-RSH-CAM on three of the defect's structures and on the perfect cell, with the atoms held. Those are the states that were stable in r²SCAN or might become so, and the hybrid hasn't tested any other charge. The valence-band top is the perfect cell's highest level, moved by DD-RSH-CAM's own step from its k-point to the true top, and the gap of 1.2 eV is DD-RSH-CAM's by our DFT code. These values leave out spin–orbit coupling, which narrows the ground state's gap by 0.51 eV. The step from the perfect cell's highest filled level to the valence-band top is 0.19 eV, by two DD-RSH-CAM runs in our DFT code on r²SCAN+rVV10's structures: the perfect supercell at its one k-point, and the crystal's own cell on a k-mesh. Having only one k-point shifts that level, usually downwards through the exact exchange, and counting the step from it cancels that error. DD-RSH-CAM's share of exact exchange falls from 100% at short range to 8% at long range, which is the inverse of the crystal's electronic permittivity, and is half way between at 0.4 Å.", "As the Fermi level rises through the gap, the defect's charge seems to go from +2 to 0. (+2/0) lies 0.97 eV above the valence-band top and 0.27 eV below the conduction-band bottom. It takes more than one electron at once (negative U), and there the charge +1 lies 0.26 eV higher by a hydrogen-like estimate. No negative state was found to be stable in the gap.", "Counting from the valence-band top, the study from r²SCAN+rVV10's energies, in HSE06's gap of 1.2 eV, has (+2/0) at 0.86 eV. That puts (+2/0) 0.36 eV below HSE06's conduction-band bottom.", "At a charge of +2, its 3 nearest In (at first 2.68 Å away) move about 0.4 Å outwards. At a charge of 0, one In atom nearby moves 1.2 Å towards the site, and then has 4 Se at 2.84 to 3.40 Å.", "No run was made at a negative charge, since the search stops where PBEsol shows no level of the defect's own for more electrons, so such a state isn't ruled out.", "The study in r²SCAN has these doubts, which the hybrid hasn't tested. A separate search, for the crystal's doping limits, found this defect lower, with a formation energy at the valence-band top of 3.29 eV at a charge of −2, though perhaps on another site. So a stable charge or a level may be missing or wrong here."]}, "run_times": {"this_property": ["Our DFT code, r²SCAN DFPT permittivity and Born charges with their ground state (5 atoms, 200 k-points, further k-points of its own for the field's response): 19 s on 16 vCPUs (AMD EPYC).", "Our DFT code, RPA@r²SCAN dielectric matrix at one q-point with its ground state (5 atoms, 4 k-points, 1,219 empty bands, 150 eV screening cutoff): 10 s on 16 vCPUs (AMD EPYC).", "Our DFT code, DD-RSH-CAM single point (5 atoms, 121 k-points): 33 s on 16 vCPUs (AMD EPYC).", "Our DFT code, DD-RSH-CAM's screened stand-in single point with band energies (5 atoms, 121 k-points, bands at 7 k-points): 99 s on 16 vCPUs (AMD EPYC).", "Our DFT code, r²SCAN single point, 2 runs (5 atoms): 8 s (100 k-points) and 16 s (392 k-points) on 4 vCPUs (AMD EPYC).", "Our DFT code, r²SCAN single point with band energies, 3 runs (5 atoms): from 7 s (144 k-points, bands at 4 k-points) to 13 s (100 k-points, bands at 33 k-points) on 4 vCPUs (AMD EPYC), summing to 32 s.", "Our DFT code, HSE06 single point with band energies (5 atoms, 121 k-points, bands at 7 k-points): 2.3 min on 16 vCPUs (AMD EPYC).", "Our DFT code, r²SCAN DFPT Γ-point phonons, permittivity and Born charges with their ground state (5 atoms, 200 k-points, further k-points of its own for the field's response): 36 s on 16 vCPUs (AMD EPYC).", "pydefect, finite-size charge corrections, 11 runs: 2 to 3 s each on 4 vCPUs, summing to 23 s.", "Our DFT code, DD-RSH-CAM single point of the perfect supercell for the step to the valence-band top (50 atoms, 1 k-point): 17 s on 16 vCPUs (Intel Xeon).", "Our DFT code, DD-RSH-CAM single point with band edges for the step to the valence-band top (5 atoms, 147 k-points): 11 s on 16 vCPUs (Intel Xeon).", "Its runs, timed or not, include those on the perfect crystal, and the semilocal search for the defect's structures."]}}